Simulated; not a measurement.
{"property": "segregation of a dopant, solute or vacancy to a planar fault", "host": "Ir", "host_structure": "fcc", "fault": "coherent twin boundary on (1 1 1)", "guest": "Hf on a site of Ir", "series": ["Guests on sites of Ir at the coherent twin boundary on (1 1 1) in fcc Ir"], "definition": "A segregation energy is that of the cell with the guest at a site, less that with it at the reference, 8.9 Å from the fault's middle. A negative one means that the fault binds the guest.", "method": "r²SCAN, with plane waves and PAW, in a fixed periodic cell of 192 sites, in which the faults lie 18 Å apart and the guest 9.4 Å from its images. The learned potential PET-MAD, which knows no charge, relaxed 15 starts, with the guest or its neighbours pushed off each site. r²SCAN relaxed every atom, from each ideal site, keeping each start's symmetry. The plane waves faded out smoothly about a cutoff of 570 eV, with Gaussian smearing of 0.2 eV, and energies are taken to zero width. It was relaxed on 4×4×1 k-points, and its energy is on 7×7×2. The DFT code's search for lower electronic states ran on each final structure, on the coarser mesh, and included magnetic ones. PBEsol and RPBE repeated the main sites as single points on r²SCAN's structures, at 330 and 330 eV. The structures were scaled by 0.996 for PBEsol and 1.011 for RPBE, which brings the pure host to that functional's own volume. There is no spin–orbit coupling, and no vibration or temperature. Neighbours are listed out to 3.32 Å, or to 1.22 times the nearest one's distance if that is more.", "known_errors": "No segregation energy has been checked directly. The changes that they imply in an intrinsic fault's energy missed their check against four measured alloys of Cu and Ag, with 5 to 10% of solute: all fell, as measured, but the median error was 75% (8 mJ/m²), and the three of Cu fell too far. Wider or longer cells, or denser k-meshes, moved the energies of ten substitutional solutes in nonmagnetic elemental metals by 0.005 eV (5%) on average, and at most by 0.02. Larger cells weren't tried in compounds. A search with three times the starts and no symmetry changed one of 13 cases drawn at random, none of them an interstitial, by over 0.01 eV. That was Ni in TiN, by 0.06, which can leave its site in several directions. A metal's expansion is an estimate, corrected by the finer mesh's stress and a guessed stiffness, and can differ by 0.05 Å from its relaxed structure's.", "doubts": ["Some of these results are doubtful; see the notes after them."], "segregation_energy_on_the_site_nearest_the_fault's_middle_eV": {"r2SCAN": -0.1, "PBEsol": -0.106, "RPBE": -0.094}, "agreement": "The methods agree on the sign. They span 0.012, or 12% of their mean size.", "lowest_site_near_the_fault": {"height_ang": -2.23, "segregation_energy_eV": {"r2SCAN": -0.191, "PBEsol": -0.168, "RPBE": -0.159}}, "sites": [{"height_ang": 0.0, "segregation_energy_eV": {"r2SCAN": -0.1, "PBEsol": -0.106, "RPBE": -0.094}, "r2SCAN": {"without_the_guest": {"stacking": "hexagonal", "neighbours_ang": "6 Ir at 2.719, 6 Ir at 2.727", "bader_charge_e": -0.02}, "neighbours_ang": "6 Ir at 2.738, 6 Ir at 2.745", "move_off_the_site_ang": 0.0, "bader_charge_e": 1.84, "segregation_on_the_coarser_mesh_eV": -0.116}}, {"height_ang": -2.23, "segregation_energy_eV": {"r2SCAN": -0.191, "PBEsol": -0.168, "RPBE": -0.159}, "r2SCAN": {"without_the_guest": {"stacking": "cubic", "neighbours_ang": "3 Ir at 2.710, 6 Ir at 2.719, 3 Ir at 2.727", "bader_charge_e": 0.01}, "neighbours_ang": "6 Ir at 2.730, 3 Ir at 2.739, 3 Ir at 2.770", "move_off_the_site_ang": 0.04, "bader_charge_e": 1.85, "segregation_on_the_coarser_mesh_eV": -0.172}}, {"height_ang": -4.44, "segregation_energy_eV": {"r2SCAN": 0.053}, "r2SCAN": {"without_the_guest": {"stacking": "cubic", "neighbours_ang": "3 Ir at 2.710, 9 Ir at 2.720", "bader_charge_e": 0.0}, "neighbours_ang": "6 Ir at 2.732, 6 Ir at 2.743", "move_off_the_site_ang": 0.01, "bader_charge_e": 1.84, "segregation_on_the_coarser_mesh_eV": 0.048}}, {"height_ang": -6.66, "segregation_energy_eV": {"r2SCAN": 0.041}, "r2SCAN": {"without_the_guest": {"stacking": "cubic", "neighbours_ang": "12 Ir at 2.720", "bader_charge_e": 0.0}, "neighbours_ang": "6 Ir at 2.732, 3 Ir at 2.746, 3 Ir at 2.752", "move_off_the_site_ang": 0.0, "bader_charge_e": 1.84, "segregation_on_the_coarser_mesh_eV": 0.055}}, {"height_ang": -8.88, "role": "the reference", "stands_at_eV": 0.0, "r2SCAN": {"without_the_guest": {"stacking": "cubic", "neighbours_ang": "12 Ir at 2.719", "bader_charge_e": 0.0}, "neighbours_ang": "6 Ir at 2.733, 6 Ir at 2.747", "move_off_the_site_ang": 0.0, "bader_charge_e": 1.84}}], "change_in_the_fault's_energy_for_each_percent_of_those_sites_mJ_per_m2": {"about": "It's an estimate for dilute guests spread at random, with no segregation. One part sums the energies on the 5 atomic planes of Ir nearest the fault, and is uncertain by about 5.1, from the reference alone. The other is from the fault's own stress, as each per cent changes the lattice by +0.109%, taken as alike along all axes.", "r2SCAN": -10.4, "its_parts": {"from_the_sites": -9.4, "from_the_lattice": -1.0}}, "relaxation_volume_at_the_reference_from_the_cell's_pressure_r2SCAN_ang3": 4.6, "clean_fault_r2SCAN": {"energy_mJ_per_m2": 203, "expansion_along_the_normal_ang": 0.0, "volume_for_each_site_ang3": 14.22}, "perfect_crystal_r2SCAN": {"space_group": "Fm-3m (225)", "unstrained_cell_to_which_the_indices_refer": {"a_ang": 3.845, "b_ang": 3.845, "c_ang": 3.845, "alpha": 90.0, "beta": 90.0, "gamma": 90.0}, "bulk_modulus_at_fixed_shape_and_sites_GPa": 377}, "structures_r2SCAN": {"about": "The atoms are those nearest the guest, in Å from it, with z along the fault's normal.", "cell_ang": [[8.157, -4.709, 0.0], [0.0, 9.419, 0.0], [0.0, 0.0, 35.528]], "at_a_height_of_0.0_ang": ["Hf 0.000 0.000 0.000", "Ir -1.368 0.790 -2.237", "Ir -1.368 0.790 2.237", "Ir 0.000 -1.579 -2.237", "Ir 0.000 -1.579 2.237", "Ir 1.368 0.790 -2.237", "Ir 1.368 0.790 2.237", "Ir 1.372 2.378 0.000", "Ir 2.745 -0.001 0.000", "Ir -1.374 -2.377 0.000", "Ir 1.374 -2.377 0.000", "Ir -2.745 -0.001 0.000", "Ir -1.372 2.378 0.000", "Ir -2.714 -1.567 -2.228", "Ir -2.714 -1.567 2.228", "Ir 2.714 -1.567 -2.228", "Ir 2.714 -1.567 2.228", "Ir 0.000 3.133 -2.228", "Ir 0.000 3.133 2.228", "Ir -1.358 -0.784 -4.440", "Ir -1.358 -0.784 4.440", "Ir 0.000 1.568 -4.440", "Ir 0.000 1.568 4.440", "Ir 1.358 -0.784 -4.440", "Ir 1.358 -0.784 4.440", "Ir -4.078 -2.355 0.000", "Ir 0.000 4.709 0.000", "Ir 4.078 -2.355 0.000", "Ir 4.078 0.787 -2.237", "Ir 4.078 0.787 2.237"], "at_the_reference": ["Hf 0.000 0.000 0.000", "Ir 1.366 2.366 0.000", "Ir 2.733 0.000 0.000", "Ir -1.366 -2.366 0.000", "Ir 1.366 -2.366 0.000", "Ir -2.733 0.000 0.000", "Ir -1.366 2.366 0.000", "Ir 1.371 0.792 -2.245", "Ir -1.371 -0.792 2.245", "Ir 1.371 -0.792 2.245", "Ir 0.000 -1.584 -2.245", "Ir 0.000 1.584 2.245", "Ir -1.371 0.792 -2.245", "Ir 2.715 1.568 2.219", "Ir -2.715 -1.568 -2.219", "Ir 0.000 -3.135 2.219", "Ir 2.715 -1.568 -2.219", "Ir -2.715 1.568 2.219", "Ir 0.000 3.135 -2.219", "Ir 4.078 2.355 0.000", "Ir 0.000 4.709 0.000", "Ir 4.078 -2.355 0.000", "Ir 2.722 -3.140 2.226", "Ir 1.358 -3.927 -2.226", "Ir -1.358 3.927 2.226", "Ir -2.722 3.140 -2.226", "Ir 1.359 0.784 4.451", "Ir -1.359 -0.785 -4.451", "Ir 0.000 -1.569 4.451", "Ir 1.359 -0.784 -4.451"]}, "notes_on_the_results": {"doubts": ["The two farthest sites differ by 0.041 eV, or 21% of the largest energy near the fault, so the reference is that uncertain."]}, "run_times": ["r²SCAN relaxation of the perfect crystal, in the DFT code (1 atoms): 14 s on 8 vCPUs (AMD EPYC).", "r²SCAN relaxation of a fault, with single points of it and of the perfect crystal, in the DFT code, in which at least one calculation stopped for want of memory (16 atoms): 831 s on 16 vCPUs (AMD EPYC).", "a search of a guest's sites and forms on the learned potential PET-MAD (192 atoms): 96 s on 16 vCPUs (AMD EPYC).", "r²SCAN runs of the wide cell without a guest, in the DFT code (192 atoms): 152 s on 16 vCPUs (AMD EPYC).", "r²SCAN runs of the wide cell without a guest, in the DFT code (192 atoms): 569 s on 32 vCPUs (AMD EPYC).", "r²SCAN relaxation and single point of a guest at one site, in the DFT code, 5 runs (192 atoms): 1,886 to 3,514 s each on 32 vCPUs (AMD EPYC).", "PBEsol search for the perfect crystal's volume, in the DFT code (1 atoms): 5 s on 8 vCPUs (AMD EPYC).", "PBEsol single points on r²SCAN's structures, in the DFT code, 3 runs (192 atoms): 1,547 to 2,116 s each on 16 vCPUs (Intel Xeon).", "RPBE search for the perfect crystal's volume, in the DFT code (1 atoms): 4 s on 8 vCPUs (AMD EPYC).", "RPBE single points on r²SCAN's structures, in the DFT code, 3 runs (192 atoms): 942 to 1,693 s each on 16 vCPUs (AMD EPYC, Intel Xeon)."]}